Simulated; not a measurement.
{"material": "amorphous SiO₂", "defect": "interstitial Pt", "method": "These results are calculated by density functional theory, in the hybrid HSE06 unless a key names another functional. The film is modelled by 6 periodic cells, with no surface, which were chosen from 12 for a low energy, a wide gap and few dangling bonds. First the learned potential PET-MAD-S 1.6 quenched them from the melt at about 80 K/ps, with springs to keep hot anions from pairing. r²SCAN then aged each by keeping whichever of over 100 local disturbances lowered it, and r²SCAN+rVV10 relaxed it to zero stress. Plain r²SCAN then relaxed its atoms once more. Each site is a random hollow of a cell. The film only relaxes about the defect, and isn't melted or annealed with it, so an impurity that was there during growth may be bonded otherwise. The search can move the defect by a bond or more, and to another place at each charge. Our plane-wave PAW DFT code relaxed each charge at fixed volume and spin, first in r²SCAN (500 eV) from distorted starts and from the neighbouring charges' structures, and then in HSE06 (450 eV) from the best of those, at the k-point (¼, ¼, ¼), with Γ too for the band edges. Spin–orbit coupling and zero-point motion are left out. Charged cells have Kumagai and Oba's correction, and vertical levels that of Gake et al., both in our own code, with the film's dielectric constants from perturbation theory in r²SCAN, at Γ in one to three of its cells.", "known_error": "In our tests, mostly on vacancies, H and main-group guests in oxides and nitrides, a site's thermodynamic level in HSE06 moved by 0.05 eV in VASP at the same structures (root mean square), by 0.2 in a cell four times as large, and by 0.2 with 60% more starts, which moved a mean of six sites by 0.1. Most hardly moved, and a few by 1 eV or more. Those starts moved HSE06's vertical levels by 0.4 eV, and formation energies in both HSE06 and r²SCAN by 0.2, apart from two sites in Si₃N₄. Where we compared them, HSE06's gaps of such cells lay from about 1.5 eV under measured ones (SiO₂ and AlN) to about 1 over (Nb₂O₅), so whether a level near an edge is in a real film's gap isn't settled.", "check_against_measurements": "In HSE06, eleven vertical levels in amorphous oxides were 0.9 eV from measured absorption, photoemission and detrapping energies (root mean square), which misses our bar of 0.6, though an absorption also has the attraction that these leave out. The error in a change was 1.2 eV, against 2.1 for predicting none. HSE06's thermodynamic levels in two silicate glasses failed against redox potentials in melts: under 80% of pairs were in order, and changes were worse than predicting none. A melt compensates each charge and these cells don't, and the errors follow the defect's charge, by about 1 eV for each unit.", "warnings": ["Some of these results are doubtful; see the notes after them."], "definitions": "A level is the Fermi level at which two relaxed charges are equal in energy, whatever barrier lies between them. A vertical level keeps the atoms of its first charge, and has no attraction between electron and hole. Each method's edges are its own highest filled and lowest empty levels of the same cell with nothing added. They can be tail states, and they and the film's own traps can lie on the miscoordinated atoms that a fast quench leaves. U is the level at which a charge gains an electron less that at which it loses one. It is given only at sites where every carrier is on or beside the defect, and the spin on the Pt changes in both steps with no bond between anions made or broken, so its mean needn't be the difference of the mean levels. A carrier counts as spread if under about half of it lies in a sphere of 15 atoms' volume. So small a cell can't hold a shallow, hydrogen-like state. A state with no unpaired electron is spin-restricted. Each method has its own state of each charge, which is the lowest that it found, except that one with a spread carrier has to be 0.7 eV lower to count, and one with a carrier trapped elsewhere 0.5 eV. Charges that weren't tried can be lower, as the film itself can trap further carriers. A bond is any contact within 0.45 Å of the covalent radii's sum that no third atom bridges at over 80°. Formation energies have the Fermi level at the method's own valence edge, and exchange atoms with fcc Pt. They leave out what the glass itself gained, where undoing the defect shows a gain. If the Pt held all the change, its formal valence would be the charge. An atom's spin or share is that in its Voronoi cell.", "charges_tried": ["+2", "+1", "0", "−1"], "charges_left_out_as_too_large_for_the_cell": ["+4", "+3"], "site": "5 of 6", "place_angstrom": [9.86, 8.68, 4.76], "the_host_cells_atoms_by_number_of_bonds_in_r2scan": {"O": {"2": 72}, "Si": {"4": 36}}, "structure_before_relaxing_made_from_the_r2scan_host": {"lattice_angstrom": [[11.877, -0.06, -0.297], [-0.068, 11.385, -0.465], [-0.317, -0.476, 11.243]], "positions_angstrom": {"O1": [5.76, 6.25, 10.24], "O2": [6.48, -0.36, 7.38], "O3": [9.84, 4.15, 0.96], "O4": [4.8, 6.81, 7.69], "O5": [5.25, 3.54, -0.12], "O6": [11.4, 9.49, 7.95], "O7": [1.22, 1.02, 10.57], "O8": [0.94, 4.47, 8.99], "O9": [3.06, 2.71, 9.34], "O10": [4.76, 6.53, 3.7], "O11": [6.75, 5.13, 1.15], "O12": [8.39, 1.08, 6.36], "O13": [3.46, 5.29, 9.33], "O14": [11.2, 0.19, 5.59], "O15": [4.84, 10.05, 8.8], "O16": [8.43, 9.53, -0.23], "O17": [0.31, 7.93, 6.27], "O18": [10.52, 5.15, 7.31], "O19": [1.69, 4.62, 3.09], "O20": [1.73, 10.85, 5.32], "O21": [11.64, 9.66, 3.37], "O22": [7.74, 4.56, 10.16], "O23": [7.79, 10.16, 4.8], "O24": [3.38, 1.71, 6.04], "O25": [1.14, 8.69, 1.66], "O26": [3.09, -0.08, 7.99], "O27": [7.16, 10.96, 9.42], "O28": [11.54, 10.78, 1.01], "O29": [11.13, 3.67, 3.34], "O30": [5.88, 9.14, 3.41], "O31": [1.48, 3.14, 5.09], "O32": [8.21, 7.13, 0.59], "O33": [2.55, 6.49, 1.58], "O34": [5.38, 1.32, 9.15], "O35": [4.0, 4.14, 4.92], "O36": [0.9, 0.68, 3.74], "O37": [10.39, 8.42, 1.27], "O38": [9.08, 2.22, 2.79], "O39": [0.43, 2.06, 1.6], "O40": [10.5, 5.2, 9.89], "O41": [5.85, 4.47, 8.34], "O42": [8.43, 3.48, 5.41], "O43": [0.14, 6.98, 8.76], "O44": [8.76, 6.06, 5.4], "O45": [2.18, 11.55, 1.0], "O46": [9.72, 10.61, 9.69], "O47": [0.37, 5.49, 5.24], "O48": [2.37, 10.06, 9.78], "O49": [11.27, 2.87, 10.47], "O50": [2.61, 6.65, 6.09], "O51": [4.87, 4.12, 2.52], "O52": [2.78, 4.05, 7.15], "O53": [8.74, 4.79, 3.16], "O54": [9.83, 7.63, 7.18], "O55": [2.08, 3.88, 0.6], "O56": [8.58, 0.67, 0.89], "O57": [3.46, 8.61, 2.96], "O58": [8.94, 10.24, 7.17], "O59": [8.21, 9.15, 2.38], "O60": [2.93, 8.65, 7.65], "O61": [7.23, 0.16, 3.11], "O62": [4.5, 8.36, 5.51], "O63": [6.49, 4.88, 4.53], "O64": [12.04, 5.45, 0.88], "O65": [10.86, 0.6, 8.24], "O66": [10.53, 2.55, 6.63], "O67": [8.22, 3.13, 7.99], "O68": [8.02, 5.79, 7.86], "O69": [1.38, 7.4, 3.87], "O70": [1.12, 1.52, 7.31], "O71": [4.06, 1.26, -0.15], "O72": [6.72, 2.42, 1.75], "Si73": [2.38, 0.64, 6.76], "Si74": [1.17, 6.89, 5.38], "Si75": [8.08, 4.83, 4.62], "Si76": [5.0, 4.93, 3.92], "Si77": [8.91, 2.57, 6.63], "Si78": [0.38, 11.02, 4.43], "Si79": [1.68, 5.13, 1.58], "Si80": [2.34, -0.01, 11.17], "Si81": [4.96, 5.73, 8.9], "Si82": [11.41, 1.22, 6.86], "Si83": [0.97, 2.71, 0.21], "Si84": [2.16, 7.78, 2.51], "Si85": [0.64, 4.23, 4.26], "Si86": [2.52, 4.12, 8.73], "Si87": [3.27, 9.99, 8.44], "Si88": [7.87, 1.35, 2.16], "Si89": [11.62, 9.34, 1.76], "Si90": [11.41, 7.98, 7.39], "Si91": [5.91, 3.77, 1.33], "Si92": [10.19, 10.55, 8.15], "Si93": [8.62, 11.03, -0.79], "Si94": [7.47, 4.44, 8.57], "Si95": [5.99, -0.18, 8.91], "Si96": [4.7, 8.15, 3.91], "Si97": [9.28, 6.15, 6.92], "Si98": [3.75, 7.59, 6.74], "Si99": [-0.37, 5.43, 8.9], "Si100": [9.73, 3.69, 2.53], "Si101": [0.83, 0.6, 2.14], "Si102": [4.27, 1.99, 10.14], "Si103": [7.25, 6.03, -0.09], "Si104": [7.87, 10.96, 6.2], "Si105": [8.8, 8.56, 1.0], "Si106": [10.65, 4.21, 11.17], "Si107": [7.23, 10.04, 3.3], "Si108": [2.95, 3.27, 5.77], "Pt109": [9.86, 8.68, 4.76]}}, "gap_in_hse06_ev": 7.45, "gap_in_r2scan_ev": 6.3, "levels": [{"charges": "+2/+1", "above_valence_edge_in_hse06_ev": 1.37, "below_conduction_edge_in_hse06_ev": 6.08, "above_valence_edge_in_r2scan_ev": 0.59}, {"charges": "+1/0", "above_valence_edge_in_hse06_ev": 2.9, "below_conduction_edge_in_hse06_ev": 4.55, "above_valence_edge_in_r2scan_ev": 1.87}, {"charges": "0/−1", "above_valence_edge_in_hse06_ev": 6.53, "below_conduction_edge_in_hse06_ev": 0.92, "above_valence_edge_in_r2scan_ev": 5.5}], "vertical_levels": [{"from_charge": "+2", "to_charge": "+1", "above_valence_edge_in_hse06_ev": 3.08, "below_conduction_edge_in_hse06_ev": 4.37}, {"from_charge": "+1", "to_charge": "+2", "above_valence_edge_in_hse06_ev": -0.08, "below_conduction_edge_in_hse06_ev": 7.52, "notes_on_hse06": ["Here it lies within the valence band."]}, {"from_charge": "+1", "to_charge": "0", "above_valence_edge_in_hse06_ev": 5.35, "below_conduction_edge_in_hse06_ev": 2.1}, {"from_charge": "0", "to_charge": "+1", "above_valence_edge_in_hse06_ev": 1.03, "below_conduction_edge_in_hse06_ev": 6.42}, {"from_charge": "0", "to_charge": "−1", "above_valence_edge_in_hse06_ev": 8.09, "below_conduction_edge_in_hse06_ev": -0.64, "notes_on_hse06": ["Here it lies within the conduction band."]}, {"from_charge": "−1", "to_charge": "0", "above_valence_edge_in_hse06_ev": 4.29, "below_conduction_edge_in_hse06_ev": 3.16}], "u_by_charge_in_hse06_ev": {"+1": 1.53, "0": 3.63}, "states_in_hse06": [{"charge": "+2", "unpaired_electrons": 0, "carriers": "on or beside the defect", "lowest_of_the_charges_tried_at_fermi_levels": "below 1.37 eV", "formation_energy_in_r2scan_ev": 1.0, "correction_included_in_hse06_ev": 2.21, "bonds_of_the_added_Pt": "O at 2.05, O at 2.10, O at 2.11, O at 2.33 Å", "other_minima": [{"uncorrected_energy_over_this_in_hse06_ev": 0.55, "unpaired_electrons": 2}], "unpaired_electrons_tried_in_either_method": [0, 2], "starts": {"HSE06": 2, "r²SCAN": 16}, "largest_force_ev_per_angstrom": 0.023, "relaxed_positions_of_atoms_that_moved_over_0.15_angstrom": {"O2": [6.58, -0.52, 7.3], "O4": [4.66, 6.92, 7.83], "O5": [5.38, 3.41, -0.14], "O6": [11.34, 9.41, 8.16], "O14": [11.16, 0.39, 5.63], "O15": [4.81, 9.97, 8.65], "O17": [0.15, 8.05, 6.15], "O18": [10.52, 5.23, 7.18], "O19": [1.64, 4.77, 3.07], "O21": [11.37, 9.76, 3.55], "O23": [8.3, 9.97, 4.85], "O25": [1.16, 8.89, 1.89], "O27": [7.15, 10.78, 9.35], "O30": [6.03, 9.16, 3.74], "O40": [10.5, 5.11, 9.76], "O41": [5.82, 4.62, 8.31], "O42": [8.55, 3.42, 5.33], "O46": [9.7, 10.76, 9.81], "O47": [0.26, 5.6, 5.14], "O50": [2.44, 6.66, 6.26], "O54": [9.83, 7.72, 6.83], "O56": [8.28, 0.54, 0.93], "O57": [3.63, 8.64, 2.95], "O58": [9.05, 10.28, 7.29], "O60": [2.75, 8.73, 7.61], "O61": [7.37, 0.15, 3.36], "O63": [6.49, 4.7, 4.48], "O65": [11.05, 0.56, 8.33], "O66": [10.47, 2.59, 6.87], "O67": [8.08, 3.21, 7.9], "O69": [1.51, 7.54, 3.95], "O72": [6.66, 2.39, 1.95], "Si78": [0.32, 11.16, 4.51], "Si82": [11.43, 1.31, 6.97], "Si84": [2.25, 7.9, 2.55], "Si92": [10.25, 10.61, 8.32], "Si98": [3.63, 7.63, 6.82], "Si104": [8.01, 10.91, 6.24], "Si107": [7.38, 9.98, 3.4], "Pt109": [10.31, 8.81, 5.09]}}, {"charge": "+1", "unpaired_electrons": 1, "carriers": "on or beside the defect", "lowest_of_the_charges_tried_at_fermi_levels": "above 1.37 eV and below 2.90 eV", "formation_energy_in_r2scan_ev": 1.59, "correction_included_in_hse06_ev": 0.69, "bonds_of_the_added_Pt": "O at 2.12, O at 2.20, O at 2.33 Å", "atoms_with_most_spin": [{"atom": "Pt109", "spin": 0.83}], "unpaired_electrons_tried_in_either_method": [1, 3], "starts": {"HSE06": 1, "r²SCAN": 12}, "largest_force_ev_per_angstrom": 0.026, "relaxed_positions_of_atoms_that_moved_over_0.15_angstrom": {"O12": [8.4, 1.1, 6.51], "O14": [11.17, 0.34, 5.53], "O17": [0.47, 7.91, 6.35], "O21": [11.47, 9.71, 3.4], "O54": [9.94, 7.65, 6.82], "O63": [6.44, 4.74, 4.51], "O68": [8.13, 5.93, 7.93], "Si94": [7.52, 4.58, 8.6], "Pt109": [10.47, 8.64, 4.93]}}, {"charge": "0", "unpaired_electrons": 0, "carriers": "on or beside the defect", "lowest_of_the_charges_tried_at_fermi_levels": "above 2.90 eV and below 6.53 eV", "formation_energy_in_r2scan_ev": 3.46, "bonds_of_the_added_Pt": "O at 1.93, O at 2.13, Si at 2.21 Å", "unpaired_electrons_tried_in_either_method": [0, 2], "starts": {"HSE06": 1, "r²SCAN": 18}, "largest_force_ev_per_angstrom": 0.028, "relaxed_positions_of_atoms_that_moved_over_0.15_angstrom": {"O2": [6.52, -0.25, 7.28], "O7": [1.32, 0.93, 10.68], "O12": [8.43, 1.12, 6.22], "O13": [3.35, 5.39, 9.31], "O14": [11.36, 0.54, 5.63], "O15": [4.96, 10.14, 8.72], "O16": [7.99, 9.68, -0.3], "O17": [0.27, 7.66, 6.45], "O20": [1.88, 11.09, 5.57], "O21": [11.88, 9.51, 4.28], "O24": [3.49, 1.88, 6.31], "O25": [0.95, 8.62, 1.72], "O26": [3.09, 0.11, 8.27], "O27": [7.21, 11.28, 9.31], "O28": [11.67, 10.77, 0.84], "O30": [5.91, 9.07, 3.22], "O31": [1.6, 3.04, 5.04], "O32": [8.05, 7.19, 0.49], "O34": [5.35, 1.45, 9.05], "O36": [1.03, 0.37, 3.77], "O37": [10.26, 8.57, 0.45], "O39": [0.68, 1.97, 1.76], "O40": [10.4, 4.97, 9.91], "O41": [5.71, 4.53, 8.3], "O43": [-0.02, 6.96, 8.98], "O45": [2.37, 11.44, 1.05], "O46": [9.61, 10.43, 9.61], "O47": [0.47, 5.35, 5.3], "O48": [2.56, 9.98, 9.86], "O49": [11.31, 2.7, 10.61], "O52": [2.67, 4.2, 7.14], "O59": [8.36, 9.14, 2.29], "O60": [3.02, 8.83, 7.52], "O61": [7.22, 0.1, 2.95], "O66": [10.47, 2.62, 6.92], "O67": [8.01, 3.08, 7.96], "O70": [1.15, 1.74, 7.55], "Si73": [2.43, 0.87, 7.03], "Si78": [0.52, 11.07, 4.69], "Si80": [2.48, -0.07, 11.23], "Si82": [11.46, 1.35, 7.02], "Si83": [1.07, 2.62, 0.33], "Si89": [11.37, 9.28, 1.43], "Si90": [11.34, 7.9, 7.5], "Si93": [8.52, 11.11, -0.88], "Si95": [6.01, -0.01, 8.8], "Si101": [1.0, 0.44, 2.19], "Si105": [8.67, 8.63, 0.7], "Si106": [10.65, 4.05, 11.21], "Pt109": [10.22, 9.34, 3.32]}}, {"charge": "−1", "unpaired_electrons": 1, "carriers": "on or beside the defect", "lowest_of_the_charges_tried_at_fermi_levels": "above 6.53 eV", "formation_energy_in_r2scan_ev": 8.97, "correction_included_in_hse06_ev": 0.15, "bonds_of_the_added_Pt": "O at 2.12, Si at 2.18 Å", "atoms_with_most_spin": [{"atom": "Pt109", "spin": 0.67}, {"atom": "O21", "spin": 0.15, "from_the_added_atom_angstrom": 2.1, "bonds": "Si at 1.57, Pt at 2.12 Å"}], "other_minima": [{"uncorrected_energy_over_this_in_hse06_ev": 0.29, "unpaired_electrons": 1}], "unpaired_electrons_tried_in_either_method": [1], "starts": {"HSE06": 2, "r²SCAN": 23}, "largest_force_ev_per_angstrom": 0.042, "relaxed_positions_of_atoms_that_moved_over_0.15_angstrom": {"O2": [6.53, -0.18, 7.28], "O3": [9.83, 3.99, 1.02], "O4": [4.66, 6.88, 7.66], "O7": [1.3, 0.91, 10.67], "O12": [8.44, 1.11, 6.13], "O13": [3.34, 5.4, 9.4], "O14": [11.56, 0.35, 5.71], "O15": [4.99, 10.19, 8.71], "O16": [7.99, 9.66, -0.43], "O17": [0.0, 7.55, 6.39], "O20": [2.22, 11.38, 5.49], "O21": [12.62, 9.37, 4.54], "O22": [7.55, 4.47, 10.07], "O23": [7.69, 10.16, 4.68], "O24": [3.63, 2.12, 6.51], "O25": [0.93, 8.55, 1.6], "O26": [3.1, 0.19, 8.35], "O27": [7.23, 11.34, 9.31], "O28": [11.65, 10.73, 0.91], "O29": [11.2, 3.52, 3.39], "O30": [5.75, 9.21, 3.26], "O31": [1.68, 3.08, 5.1], "O32": [8.1, 7.16, 0.36], "O34": [5.36, 1.49, 9.09], "O35": [4.08, 4.36, 5.02], "O36": [1.09, 0.34, 3.78], "O37": [10.2, 8.62, 0.54], "O39": [0.65, 1.92, 1.76], "O40": [10.38, 4.98, 9.97], "O41": [5.65, 4.49, 8.27], "O42": [8.55, 3.59, 5.45], "O43": [-0.04, 6.96, 8.98], "O45": [2.36, 11.43, 1.06], "O46": [9.63, 10.48, 9.6], "O47": [0.45, 5.32, 5.29], "O48": [2.59, 9.99, 9.88], "O49": [11.3, 2.68, 10.61], "O50": [2.49, 6.86, 6.05], "O52": [2.63, 4.37, 7.19], "O54": [9.63, 7.61, 7.44], "O57": [3.28, 8.54, 2.98], "O58": [8.97, 10.32, 7.01], "O59": [8.05, 9.12, 2.15], "O60": [3.0, 8.9, 7.54], "O66": [10.5, 2.54, 6.81], "O67": [8.01, 3.03, 7.91], "O68": [7.85, 5.67, 7.77], "O69": [1.21, 7.12, 3.78], "O70": [1.19, 1.81, 7.57], "Si73": [2.56, 1.05, 7.1], "Si74": [1.02, 6.85, 5.36], "Si78": [0.82, 10.99, 4.75], "Si80": [2.47, -0.07, 11.24], "Si81": [4.82, 5.79, 8.85], "Si82": [11.53, 1.31, 7.0], "Si83": [1.04, 2.58, 0.34], "Si84": [1.97, 7.72, 2.49], "Si85": [0.73, 4.11, 4.28], "Si86": [2.42, 4.23, 8.78], "Si87": [3.39, 10.12, 8.48], "Si89": [11.34, 9.23, 1.55], "Si90": [11.25, 7.87, 7.52], "Si93": [8.53, 11.11, -0.89], "Si94": [7.27, 4.35, 8.49], "Si95": [6.04, 0.04, 8.81], "Si98": [3.69, 7.73, 6.66], "Si99": [-0.5, 5.39, 9.02], "Si101": [0.98, 0.39, 2.21], "Si104": [7.87, 11.02, 6.04], "Si105": [8.6, 8.65, 0.69], "Si106": [10.65, 4.03, 11.24], "Si107": [7.15, 10.02, 3.15], "Si108": [3.04, 3.5, 5.9], "Pt109": [10.72, 9.15, 3.64]}}], "notes_on_the_results": {"warnings": ["HSE06 often shares a hole between two O in silica, as at five of our six sites of Al there, where spin resonance finds it on one."]}}